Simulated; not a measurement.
{"formula": "Sc4Pt7Ga6", "space_group": "Im-3m", "property": "orbital make-up of the electronic states", "method": {"name": "r²SCAN, with Löwdin's projections of the states", "program": "our DFT code", "known_error": "In our tests on 61 crystals, our DFT code and VASP agreed within 0.05 eV on a centre and 1 point on a share nine times in ten, but another choice of orbitals often changes a share by 10 to 60% of itself, and typically moves a centre by 0.1 eV, or by 0.3 for an early metal's d and 0.7 for a metal's p."}, "notes": ["Our DFT code projects the states on free atoms' orbitals, made orthogonal by Löwdin's method, and our own script averages over energy, so counts and shares are approximate.", "A shell's centre is the mean energy of the middle 80% of its filled states, over all its element's atoms, and its marks are the means around their 10% and 90% points. Its count includes its share of the bonds, so a formally empty shell has one too.", "Energies are from the Fermi level, and states are counted down to −12 eV, or −17 for Sc 3d, Ga 4s and Ga 4p. A shell may have gaps between its marks, so its centre is a mean and needn't be a level. Weight in a distant band can pull a mark far out, and the centre too.", "Densities of states are of both spins, and are converged to about 5%, except beside narrow peaks and in dips. Those at the Fermi level are averaged over about 0.1 eV, so beside a steep edge they take in its tail.", "The rest of the states lies in shells that aren't named, such as most elements' outer s, or in no orbital, as between the atoms. Most metals' empty p shells aren't projected on, so their neighbours' counts and shares take in part of that weight.", "The d shell of Sc is wide enough to take in part of the neighbours' states, so its weight in the filled states and at the Fermi level can be too high.", "These states are calculated without spin–orbit coupling, which would split Pt 5d."], "structure": {"cell": {"a": 8.234}, "sites": [["Sc", "8c", 0.25, 0.25, 0.25], ["Pt", "2a", 0, 0, 0], ["Pt", "12d", 0.25, 0, 0.5], ["Ga", "12e", 0.3112, 0, 0]], "relaxed_in": "r²SCAN", "starting_structure": "a calculated one from the Alexandria database"}, "values": {"filled_shells": {"Sc 3d": {"electrons_per_atom": 1.8, "centre_eV": -2.6, "lower_mark_eV": -6.3, "upper_mark_eV": -0.3}, "Pt 5d": {"electrons_per_atom": 8.9, "centre_eV": -3.82, "lower_mark_eV": -5.7, "upper_mark_eV": -2.0}, "Ga 4s": {"electrons_per_atom": 1.2, "centre_eV": -7.06, "lower_mark_eV": -9.5, "upper_mark_eV": -2.1}, "Ga 4p": {"electrons_per_atom": 2.4, "centre_eV": -3.47, "lower_mark_eV": -7.1, "upper_mark_eV": -0.6}}, "states_at_the_fermi_level_per_eV_per_atom": 0.28, "mean_states_per_eV_per_atom_in_ranges_from_the_fermi_level": {"−1.5 to 0 eV": 0.45, "−0.3 to 0 eV": 0.42, "0 to 0.3 eV": 0.31, "0 to 1.5 eV": 0.5}, "shares_at_the_fermi_level_percent": {"Sc 3d": 45, "Ga 4p": 23, "Pt 5d": 16, "Ga 4s": 3, "the rest": 13}, "states_at_the_fermi_level_per_eV_per_atom_of_its_element": {"Sc 3d": 0.54, "Pt 5d": 0.11, "Ga 4s": 0.022, "Ga 4p": 0.18}}, "ground_state": {"method": "r²SCAN", "program": "our DFT code", "energy_above_hull_meV_per_atom": 0, "magnetic_order": "none"}, "notes_on_the_results": {"notes": ["Within 1.5 eV of the Fermi level the density of states, per eV and atom and averaged over about 0.1 eV, is highest (1.16) at +1.40 eV. Within 1.5 eV of the Fermi level it is lowest (0.040) at +0.50 eV."]}, "run_times": {"this_property": ["Our DFT code, r²SCAN single point with density of states (17 atoms, 6×6×6 k-mesh, 11×11×11 k-mesh for the density of states): 12 s on 16 vCPUs (AMD EPYC)."]}}